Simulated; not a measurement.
{"formula": "ZnIn2SnSb4", "space_group": "I-42m", "property": "orbital make-up of the electronic states", "method": {"name": "r²SCAN+rVV10, with Löwdin's projections of the states", "program": "our DFT code", "known_error": "In our tests on 61 crystals, our DFT code and VASP agreed within 0.05 eV on a centre and 1 point on a share nine times in ten, but another choice of orbitals often changes a share by 10 to 60% of itself, and typically moves a centre by 0.1 eV, or by 0.3 for an early metal's d and 0.7 for a metal's p."}, "notes": ["Our DFT code projects the states on free atoms' orbitals, made orthogonal by Löwdin's method, and our own script averages over energy, so counts and shares are approximate.", "A shell's centre is the mean energy of the middle 80% of its filled states, over all its element's atoms, and its marks are the means around their 10% and 90% points. Its count includes its share of the bonds, so a formally empty shell has one too.", "In our tests against measurement (in arXiv:1505.05245 and arXiv:2007.11150), r²SCAN put the d states of Zn and Cd 1.6 to 3.2 eV too high.", "Energies are from the valence-band top, and states are counted down to −17 eV. A shell may have gaps between its marks, so its centre is a mean and needn't be a level. Weight in a distant band can pull a mark far out, and the centre too.", "The shares of the highest filled and the lowest empty state are means over any states that are degenerate with them. Those within 0.3 eV can differ, since a flatter band nearby can outweigh that state.", "The rest of the states lies in shells that aren't named, such as most elements' outer s, or in no orbital, as between the atoms. Most metals' empty p shells aren't projected on, so their neighbours' counts and shares take in part of that weight.", "These states are calculated without spin–orbit coupling, which would split In 5p, Sb 5p and Sn 5p, and could mix or swap the make-up of the band edges.", "The remaining notes are on the crystal's structure and ground state.", "With spin–orbit coupling a gap in r²SCAN+rVV10 is usually too narrow, so it needn't be nearer the real one than the gap without."], "caution": "Some of these results are doubtful; see the notes after them.", "structure": {"cell": {"a": 6.397, "c": 12.845}, "sites": [["Zn", "2a", 0, 0, 0], ["In", "4d", 0, 0.5, 0.25], ["Sn", "2b", 0, 0, 0.5], ["Sb", "8i", 0.2374, 0.2374, 0.1201]], "relaxed_in": "r²SCAN+rVV10", "starting_structure": "a calculated one, made by putting other elements into a structure from the Materials Project or the Crystallography Open Database and relaxing it with the learned potential PET-OMat"}, "values": {"filled_shells": {"Zn 3d": {"electrons_per_atom": 10.0, "centre_eV": -7.29, "lower_mark_eV": -7.4, "upper_mark_eV": -7.1}, "In 5s": {"electrons_per_atom": 1.1, "centre_eV": -6.16, "lower_mark_eV": -10.3, "upper_mark_eV": -3.4}, "In 5p": {"electrons_per_atom": 1.9, "centre_eV": null, "lower_mark_eV": null, "upper_mark_eV": -1.1}, "Sn 5s": {"electrons_per_atom": 1.4, "centre_eV": -7.99, "lower_mark_eV": -10.8, "upper_mark_eV": -5.2}, "Sn 5p": {"electrons_per_atom": 2.4, "centre_eV": null, "lower_mark_eV": null, "upper_mark_eV": -1.6}, "Sb 5s": {"electrons_per_atom": 1.6, "centre_eV": -9.44, "lower_mark_eV": -10.8, "upper_mark_eV": -5.0}, "Sb 5p": {"electrons_per_atom": 3.7, "centre_eV": -2.66, "lower_mark_eV": -5.9, "upper_mark_eV": -1.0}}, "shares_within_0.3_eV_of_the_valence_band_top_percent": {"Sb 5p": 81, "In 5p": 10, "Sn 5p": 3, "Sb 5s": 1, "Zn 3d": 1, "the rest": 3}, "shares_within_0.3_eV_of_the_conduction_band_bottom_percent": {"Sb 5p": 28, "Sb 5s": 24, "Sn 5s": 19, "In 5s": 11, "In 5p": 4, "Sn 5p": 1, "the rest": 14}, "shares_of_the_highest_filled_state_percent": {"Sb 5p": 84, "In 5p": 8, "Sn 5p": 2, "Zn 3d": 1, "Sb 5s": 1, "the rest": 3}, "shares_of_the_lowest_empty_state_percent": {"Sb 5s": 32, "In 5s": 19, "Sn 5s": 18, "Sb 5p": 14, "the rest": 17}}, "ground_state": {"method": "r²SCAN+rVV10", "program": "our DFT code", "energy_above_hull_meV_per_atom": 5, "magnetic_order": "none"}, "notes_on_the_results": {"notes": ["Part of In 5p lies far down, among the s bands, which pull its lower mark down to −9.9 eV, and can pull its centre too, which comes out at −3.85 eV, so neither is given as a value.", "Part of Sn 5p lies far down, among the s bands, which pull its lower mark down to −9.6 eV, and can pull its centre too, which comes out at −3.65 eV, so neither is given as a value.", "At the conduction-band bottom the band is so light that few k-points lie near it, so the shares within 0.3 eV of it may be off by 10 points.", "The remaining notes are on the crystal's structure and ground state.", "In r²SCAN+rVV10, a gap as narrow as this crystal's is often half the real one, or less."]}, "run_times": {"this_property": ["Our DFT code, r²SCAN+rVV10 single point with density of states (8 atoms, 5×5×5 k-mesh, 10×10×10 k-mesh for the density of states): 38 s on 16 vCPUs (AMD EPYC)."]}}